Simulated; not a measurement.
{"formula": "Ba6Te3SCl2", "space_group": "C2/m", "property": "orbital make-up of the electronic states", "method": {"name": "r²SCAN+rVV10, with Löwdin's projections of the states", "program": "our DFT code", "known_error": "In our tests on 61 crystals, our DFT code and VASP agreed within 0.05 eV on a centre and 1 point on a share nine times in ten, but another choice of orbitals often changes a share by 10 to 60% of itself, and typically moves a centre by 0.1 eV, or by 0.3 for an early metal's d and 0.7 for a metal's p."}, "notes": ["Our DFT code projects the states on free atoms' orbitals, made orthogonal by Löwdin's method, and our own script averages over energy, so counts and shares are approximate.", "A shell's centre is the mean energy of the middle 80% of its filled states, over all its element's atoms, and its marks are the means around their 10% and 90% points. Its count includes its share of the bonds, so a formally empty shell has one too.", "Energies are from the Fermi level, and states are counted down to −17 eV. A shell may have gaps between its marks, so its centre is a mean and needn't be a level. Weight in a distant band can pull a mark far out, and the centre too.", "Densities of states are of both spins, and are converged to about 5%, except beside narrow peaks and in dips. Those at the Fermi level are averaged over about 0.1 eV, so beside a steep edge they take in its tail.", "The rest of the states lies in shells that aren't named, such as most elements' outer s, or in no orbital, as between the atoms. Most metals' empty p shells aren't projected on, so their neighbours' counts and shares take in part of that weight.", "The empty d shell of Ba is projected on for the shares, and not for the counts.", "The d shell of Ba is wide enough to take in part of the neighbours' states, so its weight at the Fermi level can be too high.", "These states are calculated without spin–orbit coupling, which would split Ba 5p and Te 5p."], "structure": {"cell": {"a": 8.248, "b": 14.278, "c": 8.035, "beta": 109.94}, "sites": [["Ba", "4i", 0.2563, 0, 0.7368], ["Ba", "8j", 0.2394, 0.3387, 0.7336], ["Te", "2a", 0, 0, 0], ["Te", "4g", 0, 0.3295, 0], ["S", "2d", 0, 0.5, 0.5], ["Cl", "4h", 0, 0.1658, 0.5]], "relaxed_in": "r²SCAN+rVV10", "starting_structure": "a calculated one from the Alexandria database"}, "values": {"filled_shells": {"Ba 5p": {"electrons_per_atom": 6.0, "centre_eV": -14.92, "lower_mark_eV": -15.2, "upper_mark_eV": -14.4}, "Te 5s": {"electrons_per_atom": 1.8, "centre_eV": -11.7, "lower_mark_eV": -13.3, "upper_mark_eV": -11.6}, "Te 5p": {"electrons_per_atom": 5.4, "centre_eV": -3.46, "lower_mark_eV": -4.1, "upper_mark_eV": -3.0}, "S 3p": {"electrons_per_atom": 5.4, "centre_eV": -3.98, "lower_mark_eV": -4.3, "upper_mark_eV": -3.3}, "Cl 3p": {"electrons_per_atom": 5.8, "centre_eV": -6.63, "lower_mark_eV": -6.7, "upper_mark_eV": -6.5}}, "states_at_the_fermi_level_per_eV_per_atom": 0.37, "mean_states_per_eV_per_atom_in_ranges_from_the_fermi_level": {"−1.5 to 0 eV": 0.11, "−0.3 to 0 eV": 0.32, "0 to 0.3 eV": 0.44, "0 to 1.5 eV": 0.64}, "shares_at_the_fermi_level_percent": {"Ba 5d": 90, "Te 5p": 3, "Cl 3p": 1, "S 3p": 1, "the rest": 6}, "states_at_the_fermi_level_per_eV_per_atom_of_its_element": {"Ba 5d": 0.67, "Te 5s": 0.001, "Te 5p": 0.04, "S 3p": 0.035, "Cl 3p": 0.026}}, "ground_state": {"method": "r²SCAN+rVV10", "program": "our DFT code", "energy_above_hull_meV_per_atom": 31, "magnetic_order": "none"}, "notes_on_the_results": {"notes": ["Within 1.5 eV of the Fermi level the density of states, per eV and atom and averaged over about 0.1 eV, is highest (1.01) at the upper end of that range. Unaveraged, it is under 0.002, as in a gap or a very light band, from about −2.79 to −0.79 eV."]}, "run_times": {"this_property": ["Our DFT code, r²SCAN+rVV10 single point with density of states, 2 runs (12 atoms, 5×5×5 k-mesh, 900-point k-mesh for the density of states): 50 s to 2.0 min each on 16 vCPUs.", "Of these, the runs added for the analysis of the shells (methods run: r²SCAN+rVV10) used 32 vCPU-minutes.", "Of these, the runs added for the analysis of the Fermi level (methods run: r²SCAN+rVV10) used 13 vCPU-minutes.", "A calculation may also rest on runs that weren't added for it."]}}